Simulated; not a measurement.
{"formula": "Sr3(PO4)2", "space_group": "R-3m", "property": "a first look at the mean thermal expansion and, from orthorhombic up, each axis's", "method": {"name": "quasi-harmonic phonons in a learned potential, starting from the crystal as relaxed in r²SCAN", "program": "the learned potential PET-OMAD", "settings": {"potential": "PET-OMAD"}, "run_in": "PET-OMAD", "by_quantity": ["bulk modulus: PET-OMAD, Reuss's bound at 300 K, on a structure that the potential relaxed and DFT didn't", "Grüneisen parameter: PET-OMAD, quasi-harmonic to first order, on a structure that the potential relaxed and DFT didn't, at 300 K", "heat capacity: PET-OMAD, quasi-harmonic to first order, at constant pressure, on a structure that the potential relaxed and DFT didn't, at 300 K", "linear thermal expansion: PET-OMAD, quasi-harmonic to first order, on a structure that the potential relaxed and DFT didn't, at 300 K; a mean over directions"], "in_general": "The potential, not DFT, relaxes the crystal, whose phonons are calculated with it pulled and pushed. Grüneisen's relation gives the expansion, at the volume of 0 K. A potential's phonons can change erratically with strain. Which axis expands most is often wrong. The potential gives the forces and stresses. Our own scripts relax the crystal and take its compliance and force constants by finite differences, phonopy interpolates those, and the scripts sum over the modes.", "caveats": ["In our test PET-OMAD ranked the axes rightly for only 11 of 22 crystals. It leaves out electrons, spins, defects, melting and other changes of phase, and any anharmonicity beyond the modes' shift with strain.", "This first-order formula was chosen here over the full quasi-harmonic one because it matched measured expansions better, and this crystal may have been among those compared."]}, "caution": "Some of these results are doubtful; see the notes after them.", "structure": {"cell": {"a": 5.391, "c": 19.821}, "sites": [["Sr", "3a", 0, 0, 0], ["Sr", "6c", 0, 0, 0.2066], ["P", "6c", 0, 0, 0.4067], ["O", "6c", 0, 0, 0.3294], ["O", "18h", 0.156, 0.844, 0.5668]], "relaxed_in": "r²SCAN", "starting_structure": "a measured one from the Crystallography Open Database"}, "values": {"mean_linear_thermal_expansion_at_300_K_by_a_learned_potential_in_10⁻⁶/K": 15.9, "mean_linear_thermal_expansion_from_300_to_1000_K_by_a_learned_potential_in_10⁻⁶/K": null, "mean_Grüneisen_parameter_at_300_K_by_a_learned_potential": 1.78, "thermal_pressure_coefficient_at_300_K_by_a_learned_potential_in_MPa/K": 4.19, "Reuss_bulk_modulus_at_300_K_by_a_learned_potential_in_GPa": "82.4 (and 91.9 at 0 K without vibrations)", "heat_capacity_at_constant_pressure_at_300_K_by_a_learned_potential_in_J/(K·mol_of_atoms)": 18.5, "thermal_expansion_along_a_at_300_K_by_a_learned_potential_in_10⁻⁶/K": 10.8, "thermal_expansion_along_b_at_300_K_by_a_learned_potential_in_10⁻⁶/K": 10.8, "thermal_expansion_along_c_at_300_K_by_a_learned_potential_in_10⁻⁶/K": 26.0}, "notes_on_the_results": {"notes": ["Thermal expansion, quasi-harmonic to first order, in the learned potential PET-OMAD, which learned PBEsol. The potential itself relaxed the crystal, to 12.64 Å³ per atom, and every value here is for that structure, which DFT didn't relax. The phonons are on a dense mesh, with the crystal pulled and pushed a little. The axes are those of its cell in R-3m, with a = 5.37 and c = 19.73 Å. The values along them are very unsure: the length of our pulls alone can part two equivalent directions by 10 × 10⁻⁶/K, as it did when hcp Zr was treated as orthorhombic. In our test PET-OMAD ranked the axes rightly for only 11 of 22 crystals. It leaves out electrons, spins, defects, melting and other changes of phase, and any anharmonicity beyond the modes' shift with strain.", "At 300 K the mean linear coefficient is 15.9 × 10⁻⁶/K: 10.8 across c and 26.0 along c. The mean coefficient is 11.0 at 100 K, 14.6 at 200 K, 16.6 at 400 K, 17.0 at 500 K and 17.5 at 700 K. By 1000 K its length along an axis has changed by over 1.7%, beyond which this first-order theory isn't trusted. At face value, and if the crystal stays solid, it gives an average of 17.2 from 300 to 1000 K, which isn't counted as a result. The modes and the stiffness are kept as at 0 K, so a real crystal's coefficient usually rises further when hot.", "At 300 K the coefficient is the mean Grüneisen parameter, 1.78, times the heat capacity, 2.35 J/(K cm³), over three times the bulk modulus, 87.7 GPa by Reuss's bound, all at the volume that zero-point motion gives at 0 K. The first two multiply to the thermal pressure coefficient, by which the pressure rises at fixed volume: 4.19 MPa/K.", "The lowest third of the modes, at 115 cm⁻¹ on average and with 58% of their kinetic energy on Sr, have a Grüneisen parameter of 2.63, and add 10.5 × 10⁻⁶/K to the mean coefficient. For the middle third (294 cm⁻¹, 79% on O) those are 1.39 and 4.8, and for the highest (807 cm⁻¹, 71% on O) 0.40 and 0.6.", "If the cell were held, the thermal pressure would grow by 3.53 across c and 5.88 along c, in MPa/K. The compliances that turn that into strain, at the volume of 0 K, are S₁₁ + S₁₂ = 5.67, S₁₃ = −1.56 and S₃₃ = 6.31 per TPa.", "Zero-point motion changes the static crystal's volume by +0.86%, and warming to 300 K by a further +1.02%. That takes the bulk modulus from the static crystal's 91.9 GPa to 82.4. The heat capacity at 300 K is 18.0 J/(K·mol of atoms) at constant volume, and 18.5 at constant pressure."], "on_the_method": {"caveats": ["The phonons are on a dense mesh, with the crystal pulled and pushed a little. The axes are those of its cell in R-3m, with a = 5.37 and c = 19.73 Å. The values along them are very unsure: the length of our pulls alone can part two equivalent directions by 10 × 10⁻⁶/K, as it did when hcp Zr was treated as orthorhombic."]}}, "run_times": {"this_calculation": ["The learned potential PET-OMAD, relaxation (13 atoms): 16 s on 4 vCPUs (AMD EPYC).", "The learned potential PET-OMAD, relaxation, and quasi-harmonic phonons in supercells (13-atom unit cell): 2.1 min on 4 vCPUs (AMD EPYC).", "Together these used 9.4 vCPU-minutes."]}}